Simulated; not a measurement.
{"formula": "ScCr6Ge6", "space_group": "Amm2", "property": "plasma frequency and Fermi velocity", "method": {"name": "r²SCAN", "program": "The DFT code and BoltzTraP2 26.3.1", "known_error": "In our tests on 28 metals, its plasma frequencies missed the measured ones by 13% in the median and were mostly too high, most of all in the magnets Fe and FeSn, at 1.7 and 2.6 times the measured."}, "notes": ["BoltzTraP2 interpolated the bands from 1664 irreducible k-points. The sums over the Fermi surface are at 300 K, without spin–orbit coupling. The plasma frequency is Drude's, unscreened. All electrons are taken to have one mean free path λ, which isn't calculated. Correlations that make electrons heavier are left out.", "These are the figures of the magnetic order that is given, and can change much with that order.", "The remaining notes are on the crystal's structure and ground state.", "r²SCAN can give a metal moments that are too large, or that the real one lacks, and can choose the wrong order.", "r²SCAN's large moments on Cr made several metals' volumes over 5% too large in our tests."], "caution": "The crystal's structure or ground state is in some doubt; see the notes after the results.", "values": {"plasma_frequency_eV": 1.43, "rms_fermi_velocity_1e5_m_per_s": 2.14, "resistivity_times_mean_free_path_1e-16_ohm_m2": 57.1, "lowest_plasma_frequency_eV": 0.96, "highest_plasma_frequency_eV": 1.93, "resistivity_times_mean_free_path_along_best_axis_1e-16_ohm_m2": 35.0, "resistivity_times_mean_free_path_along_worst_axis_1e-16_ohm_m2": 94.8}, "structure": {"cell": {"a": 8.241, "b": 9.246, "c": 5.19}, "sites": [["Sc", "2a", 0, 0, 0], ["Cr", "4c", 0.2519, 0, 0.4785], ["Cr", "8f", 0.2491, 0.2433, 0.2612], ["Ge", "4c", 0.3419, 0, 0.9791], ["Ge", "4d", 0, 0.1608, 0.5095], ["Ge", "4e", 0.5, 0.1647, 0.5141]], "relaxed_in": "r²SCAN", "starting_structure": "a calculated one from the Materials Project"}, "ground_state": {"method": "r²SCAN", "program": "dft", "energy_above_hull_meV_per_atom": 0, "magnetic_order": "antiferromagnetic"}, "notes_on_the_results": {"notes": ["The plasma frequency is 1.93 eV along a, 1.22 along b and 0.96 along c, with a root mean square of 1.43.", "The resistivity times λ is 35.0 × 10⁻¹⁶ Ω m² along a, 74.2 along b and 94.8 along c, with a harmonic mean of 57.1.", "The remaining notes are on the crystal's structure and ground state.", "The crystal's relaxation began in space group P6/mmm with 13 atoms in the primitive cell, and didn't keep that symmetry.", "A non-collinear magnetic order, of which none was calculated, is likely to be lower."]}, "run_times": {"this_property": ["r²SCAN single point with band energies, 14 runs (26 atoms, 224 k-points, spin-polarised): from 1.7 min (bands at 45 k-points) to 6.3 min (bands at 320 k-points) on 16 vCPUs, summing to 57 min.", "BoltzTraP2, band interpolation and Boltzmann transport, 5 runs (26 atoms): from 3 s (20 bands, 45 irreducible k-points) to 21 s (20 bands, 1,664 irreducible k-points) on 4 vCPUs, summing to 40 s.", "Together these used 15 vCPU-hours."]}}